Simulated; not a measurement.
{"formula": "FeGa3", "space_group": "P4_2/mnm", "property": "each d shell's own U and V, and the gap and moments with them", "method": {"name": "linear response for U and V in r²SCAN, starting from the crystal as relaxed in r²SCAN", "program": "dft", "settings": {"element": "Fe"}, "run_in": "r²SCAN+U", "as_run": ["The DFT code calculated U by linear response in r²SCAN, without spin and with no atom moved, and repeated that until U was self-consistent."], "by_quantity": ["band gap: r²SCAN with its own U and V; with U alone"], "in_general": "U, the repulsion within a d shell, and V, that with the ligands' p shells, come from their occupations' response to shifted levels, self-consistently in r²SCAN, on the ground state's structure and magnetic order. A U belongs to its functional and orbitals, here the 2+ ions'. Gaps missed measured ones by 0.4 eV on average in chlorides, bromides and chalcogenides, and 1 in oxides. MnF₂'s is over 3 eV too narrow. The DFT code calculates the states, their responses and each U and V. Our own scripts take means, gaps and orbitals' shares from its outputs, and the middle of any V that it gives only as a range.", "caveats": ["A U is meant for localised electrons, and where the d bands are wide, as in most alloys, it may make a gap or a moment worse. Our tests against measured gaps had only oxides, chalcogenides and halides.", "U and V are calculated, but the orbitals on which they act were chosen here partly for giving gaps nearer to some measured ones, perhaps including this crystal's."]}, "notes": ["A U is meant for localised electrons, and where the d bands are wide, as in most alloys, it may make a gap or a moment worse. Our tests against measured gaps had only oxides, chalcogenides and halides."], "values": {"mean_U_by_linear_response_in_r²SCAN_in_eV": 7.63, "mean_V_to_the_ligands_by_linear_response_in_r²SCAN_in_eV": null, "band_gap_by_r²SCAN+U+V_in_eV": "0 (with U alone)", "band_gap_by_r²SCAN+U_with_its_own_U_and_no_V_in_eV": 0, "largest_moment_of_an_atom_by_r²SCAN+U+V_in_μB": "0 (with U alone)"}, "structure": {"cell": {"a": 6.185, "c": 6.495}, "sites": [["Fe", "4f", 0.157, 0.157, 0], ["Ga", "4c", 0, 0.5, 0], ["Ga", "8j", 0.3447, 0.3447, 0.2637]], "relaxed_in": "r²SCAN", "starting_structure": "a measured one from the Crystallography Open Database"}, "notes_on_the_results": {"notes": ["The DFT code calculated U by linear response in r²SCAN, without spin and with no atom moved, and repeated that until U was self-consistent.", "U: Fe 7.63 eV. The term between neighbours, V, is calculated here only for bonds to C, N, P, As, Sb, O, S, Se, Te, F, Cl, Br or I, and these atoms have none.", "Raising the d levels of one Fe atom drives electrons out of its shell at 0.565 per eV with the potential held, and at 0.106 once the other electrons have responded. U is roughly the difference of those two rates' reciprocals.", "Occupations of the natural d orbitals, out of 1: Fe, 6.92 electrons, 0.88 × 3, 0.67, 0.16 of each spin.", "Band gap: U gives none, and plain r²SCAN gives 0.62 eV.", "Within 0.3 eV of the Fermi level the states are 33% Fe d and 67% other orbitals. Here d is counted on the 2+ ions' orbitals, and the other orbitals are all the rest, such as s bands and the other cations' empty shells.", "The run has no spin, as the ground state has no moments, so its U can't open a Mott gap."]}, "run_times": {"this_calculation": ["r²SCAN+U self-consistent Hubbard parameters by DFPT with ground states and bands (16 atoms, 54 k-points, 2-point q-mesh): 3.2 min on 16 vCPUs (AMD EPYC)."]}}